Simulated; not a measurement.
{"material": "amorphous SiO₂/largely crystalline HfO₂ with an oxide layer of 75% Ca and 25% Li", "family": "dipole layers between amorphous silica and largely crystalline hafnia", "design": {"dopant": "Ca", "codopant": "Li", "share": 25}, "added_cations_1e14_per_cm2": {"Ca": 5.44, "Li": 1.81}, "method": "Learned potentials made this structure. NEP89 quenched the two films, and PET-MAD relaxed them, and then, with every mass set to 25 u, melted the middle of the stack at 5000 K, held it at 3200 K for 4.5 ps, cooled it to 1400 K in 9 ps and then to 100 K, and relaxed it. r²SCAN at 500 eV (PAW, Γ point, dipole correction) then relaxed it for up to 12 steps, towards 0.12 eV/Å. Atoms tagged 0 stayed where the potentials put them, and those tagged 2 moved as one body. The undoped stacks' and crystalline oxides' values were calculated beforehand in the DFT code, with the same PAW files. A threshold shift is the vacuum step of a blank, which is the same stack with a layer of HfO₂, less this stack's.", "check_against_measurements": "This method missed its check: for six elements, differences between mean shifts were 0.32 V off, where 0.25 was allowed and predicting no change gives 0.44. That supports a large change's direction, and not its size. The other quantities are unchecked. No measured shift was compared for Ca. No measured shift was compared for Li.", "limits": "There is no silicon channel, gate metal or fixed charge, and the layer was put at the interface by hand. The potentials have no explicit long-range electrostatics. PET-MAD's energies favour large dipoles more than r²SCAN's do, so it probably exaggerates differences between layers. The slab's free faces can set its gap. The melt's height is fixed by an assumed volume for each oxide, which the added thickness mostly repeats.", "note": "This is one small glass. Its step scatters from glass to glass by 0.6 to 1.2 V, depending on the layer, so only the mean of many is a prediction. A state's shares are as the DFT code divides it among the atoms, and another division would give other shares.", "zero_of_the_shifts": "The blank only adds HfO₂ to HfO₂, which should shift nothing, yet its vacuum step lies 0.26 ± 0.05 V from that of the stack with no layer, for an unknown cause. So the zero of these shifts is unsure by about that much, and those from the blank were mostly more negative than the measured ones.", "threshold_shift_of_all_cells_V": {"mean": -0.834, "standard_error": 0.082, "cells": 124, "mean_from_the_stack_with_no_layer": -0.563}, "r2SCAN": {"vacuum_step_hafnia_less_silica_eV": -1.562, "slab_gap_eV": 3.979, "highest_filled_state_shares": {"O": 0.95, "Si": 0.04, "Hf": 0.0, "Ca": 0.01, "Li": 0.0}, "lowest_empty_state_shares": {"O": 0.39, "Si": 0.0, "Hf": 0.61, "Ca": 0.0, "Li": 0.0}, "threshold_shift_V": 0.134, "largest_force_left_eV_per_angstrom": 0.113, "dopants": {"Ca": {"effective_coordination_number": 4.22, "oxygen_bond_angstrom": 2.299, "share_of_its_oxygens_on_Si": 0.7, "share_of_its_oxygens_on_Hf": 0.4}, "Li": {"effective_coordination_number": 3.21, "oxygen_bond_angstrom": 1.962, "share_of_its_oxygens_on_Si": 0.5, "share_of_its_oxygens_on_Hf": 0.5}}, "Si_O_Si_bridges": 41, "oxygens_on_one_Si": 14, "O_O_bonds": 0}, "structure_from_the_learned_potentials": {"cell_angstrom": [10.5, 10.5, 28.0], "elements": "O Si Si Si O O O Si O O O Si Si O Si O Si Si Si O Si O O Si O O O Si Si O O O O O Si O O Si O O Si O O O O Si O O Si O O O O Si O Si O O O Si Si O O Si O O O O O O O O O O O O O O O Hf O O O Hf O O O Hf O O Hf O Hf O O O O Hf O O O Hf O O Hf O O Hf Hf Hf O O O Hf O Hf O O O O O Hf Hf Hf Hf O O O Hf Hf O O Hf O O O Hf Hf Hf O Hf O O O Ca O Ca O Ca Ca Li O O O O Li Ca Ca O", "tags": "001111000001101110010001101001100011101001111100110101001111100011011110122121111112121212212111211222211221211221212212121221111222122211212221111111111111111", "positions_angstrom": [[3.377, 3.662, 5.756], [4.443, 4.417, 6.74], [7.128, 6.555, 8.933], [7.859, 0.496, 13.0], [9.558, 8.009, 14.42], [5.31, 0.763, 15.203], [4.053, 10.207, 8.205], [3.452, 9.07, 7.202], [10.32, 10.194, 5.57], [0.429, 7.787, 6.853], [9.6, 4.135, 7.068], [3.158, 0.148, 12.44], [4.736, 9.749, 9.768], [0.727, 4.237, 5.112], [5.208, 1.797, 13.959], [3.899, 10.456, 10.99], [2.494, 9.162, 14.924], [1.226, 7.245, 8.202], [0.24, 4.218, 8.186], [9.89, 5.717, 11.029], [5.361, 7.169, 6.684], [0.87, 9.965, 8.025], [9.397, 2.346, 5.079], [9.712, 7.232, 10.491], [0.62, 1.251, 9.999], [4.699, 8.564, 6.298], [7.512, 2.036, 9.561], [9.644, 3.925, 5.481], [10.428, 0.563, 8.7], [3.479, 9.409, 13.565], [9.042, 10.338, 9.184], [4.219, 6.012, 6.617], [7.773, 5.666, 7.712], [6.551, 6.678, 5.692], [0.84, 2.812, 10.457], [5.281, 3.377, 14.228], [10.239, 3.605, 9.559], [0.819, 9.331, 6.525], [3.792, 1.478, 13.166], [2.749, 7.837, 8.04], [1.814, 3.294, 5.959], [8.386, 7.336, 9.558], [1.574, 0.334, 12.333], [3.283, 9.316, 16.374], [8.441, 4.089, 12.574], [4.769, 6.612, 10.766], [6.019, 4.172, 6.348], [0.948, 5.666, 8.298], [7.718, 0.532, 9.919], [6.322, 10.149, 9.774], [9.992, 1.498, 7.446], [4.772, 3.501, 10.878], [1.41, 1.772, 5.549], [3.74, 4.092, 9.855], [2.364, 9.515, 6.074], [7.235, 5.285, 6.202], [4.667, 6.492, 12.367], [2.295, 3.363, 10.167], [0.502, 7.749, 9.63], [9.906, 4.622, 12.262], [8.53, 8.031, 13.176], [4.112, 3.984, 8.265], [5.928, 7.349, 8.212], [10.37, 1.303, 5.865], [6.272, 5.933, 10.206], [9.058, 0.943, 13.964], [1.483, 3.366, 7.557], [8.355, 0.394, 11.467], [4.654, 8.175, 10.261], [0.357, 3.215, 11.967], [3.581, 5.727, 10.088], [8.346, 4.826, 5.086], [1.712, 1.33, 19.25], [3.492, 5.344, 21.104], [10.49, 0.094, 21.1], [0.088, 1.36, 17.085], [6.99, 7.872, 20.913], [6.72, 4.438, 17.702], [5.116, 9.394, 18.677], [3.532, 8.142, 18.834], [3.904, 4.308, 17.795], [3.422, 1.274, 17.299], [0.1, 6.407, 17.303], [10.491, 3.87, 22.489], [0.137, 9.113, 17.068], [8.739, 2.577, 22.86], [9.046, 3.832, 18.448], [1.741, 1.207, 21.383], [1.84, 9.22, 18.878], [5.24, 7.829, 22.869], [3.492, 3.869, 22.486], [8.716, 1.481, 19.328], [5.242, 1.206, 21.383], [7.452, 6.875, 13.19], [1.77, 6.68, 19.287], [7.035, 1.626, 17.227], [3.489, 2.618, 20.9], [0.275, 6.394, 15.095], [5.27, 1.788, 19.138], [1.745, 5.017, 22.92], [3.491, 0.091, 21.097], [8.741, 6.462, 21.4], [1.74, 2.576, 22.854], [8.973, 5.375, 15.595], [2.031, 5.431, 17.604], [8.741, 10.273, 22.917], [10.492, 5.346, 21.108], [7.008, 8.296, 18.717], [10.49, 9.126, 22.496], [1.65, 0.026, 17.281], [5.26, 6.039, 15.278], [5.241, 2.576, 22.855], [10.483, 2.622, 20.902], [8.567, 5.547, 17.522], [5.241, 5.016, 22.919], [10.486, 8.04, 18.75], [10.482, 7.873, 20.914], [8.738, 7.83, 22.875], [7.561, 9.402, 13.442], [6.99, 2.62, 20.901], [5.269, 6.791, 19.212], [8.74, 1.21, 21.386], [7.162, 2.773, 18.762], [5.243, 6.458, 21.397], [6.992, 3.869, 22.488], [8.788, 9.156, 19.005], [7.05, 9.591, 17.055], [1.806, 5.088, 15.658], [5.455, 0.394, 17.147], [3.491, 9.125, 22.492], [6.993, 5.345, 21.105], [1.742, 10.272, 22.914], [10.475, 2.438, 18.749], [5.24, 10.272, 22.915], [1.738, 7.83, 22.867], [8.743, 5.018, 22.921], [5.27, 5.814, 17.256], [3.356, 2.602, 18.752], [6.991, 9.124, 22.495], [1.524, 3.762, 18.574], [1.741, 6.459, 21.397], [6.992, 0.092, 21.1], [3.489, 7.87, 20.912], [8.782, 6.664, 19.237], [9.095, 9.868, 15.668], [0.253, 5.336, 13.421], [6.9, 3.576, 10.921], [9.456, 8.225, 11.789], [5.511, 7.906, 13.873], [0.678, 1.647, 13.906], [0.006, 10.158, 11.456], [1.829, 7.708, 14.745], [6.498, 1.377, 12.984], [7.056, 6.933, 17.232], [1.45, 10.424, 15.129], [8.354, 0.205, 18.093], [7.159, 4.871, 14.287], [3.687, 5.035, 13.987], [3.477, 6.843, 17.311]]}, "structure_after_r2SCAN": {"cell_angstrom": [10.5, 10.5, 28.0], "elements": "O Si Si Si O O O Si O O O Si Si O Si O Si Si Si O Si O O Si O O O Si Si O O O O O Si O O Si O O Si O O O O Si O O Si O O O O Si O Si O O O Si Si O O Si O O O O O O O O O O O O O O O Hf O O O Hf O O O Hf O O Hf O Hf O O O O Hf O O O Hf O O Hf O O Hf Hf Hf O O O Hf O Hf O O O O O Hf Hf Hf Hf O O O Hf Hf O O Hf O O O Hf Hf Hf O Hf O O O Ca O Ca O Ca Ca Li O O O O Li Ca Ca O", "tags": "001111000001101110010001101001100011101001111100110101001111100011011110122121111112121212212111211222211221211221212212121221111222122211212221111111111111111", "positions_angstrom": [[3.377, 3.662, 5.756], [4.443, 4.417, 6.74], [7.157, 6.59, 8.916], [8.05, 0.695, 12.885], [9.757, 8.234, 14.273], [5.67, 1.006, 15.059], [4.053, 10.207, 8.205], [3.452, 9.07, 7.202], [10.32, 10.194, 5.57], [0.429, 7.787, 6.853], [9.6, 4.135, 7.068], [3.334, 0.49, 12.379], [4.779, 9.835, 9.737], [0.727, 4.237, 5.112], [5.493, 2.05, 13.839], [4.018, 10.65, 10.935], [2.702, 9.535, 14.843], [1.226, 7.245, 8.202], [0.24, 4.218, 8.186], [9.913, 5.812, 10.93], [5.361, 7.169, 6.684], [0.87, 9.965, 8.025], [9.397, 2.346, 5.079], [9.736, 7.335, 10.421], [0.636, 1.26, 9.993], [4.699, 8.564, 6.298], [7.514, 2.097, 9.504], [9.644, 3.925, 5.481], [10.428, 0.563, 8.7], [3.663, 9.739, 13.48], [9.027, 10.345, 9.108], [4.219, 6.012, 6.617], [7.773, 5.666, 7.712], [6.551, 6.678, 5.692], [0.912, 2.822, 10.459], [5.606, 3.618, 14.132], [10.278, 3.592, 9.565], [0.819, 9.331, 6.525], [4.061, 1.773, 13.092], [2.749, 7.837, 8.04], [1.814, 3.294, 5.959], [8.41, 7.415, 9.493], [1.767, 0.782, 12.31], [3.481, 9.75, 16.284], [8.579, 4.239, 12.561], [4.811, 6.696, 10.72], [6.019, 4.172, 6.348], [0.948, 5.666, 8.298], [7.757, 0.597, 9.854], [6.377, 10.19, 9.75], [9.992, 1.498, 7.446], [4.842, 3.634, 10.896], [1.41, 1.772, 5.549], [3.789, 4.152, 9.854], [2.364, 9.515, 6.074], [7.235, 5.285, 6.202], [4.73, 6.628, 12.324], [2.363, 3.382, 10.16], [0.545, 7.806, 9.595], [10.031, 4.76, 12.18], [8.674, 8.233, 13.075], [4.112, 3.984, 8.265], [5.928, 7.349, 8.212], [10.37, 1.303, 5.865], [6.322, 6.021, 10.222], [9.254, 1.15, 13.834], [1.483, 3.366, 7.557], [8.506, 0.516, 11.361], [4.678, 8.275, 10.257], [0.436, 3.33, 11.94], [3.631, 5.794, 10.05], [8.346, 4.826, 5.086], [2.131, 1.898, 19.034], [3.928, 5.915, 20.896], [10.927, 0.664, 20.893], [0.765, 2.249, 16.736], [7.427, 8.443, 20.706], [7.135, 5.043, 17.633], [5.496, 9.955, 18.456], [3.893, 8.714, 18.599], [4.303, 4.855, 17.583], [3.867, 1.819, 17.103], [0.47, 7.048, 17.057], [10.928, 4.441, 22.281], [0.253, 10.034, 17.135], [9.176, 3.148, 22.653], [9.47, 4.418, 18.274], [2.177, 1.778, 21.175], [2.209, 9.79, 18.678], [5.677, 8.4, 22.661], [3.928, 4.44, 22.278], [9.197, 2.022, 19.057], [5.679, 1.777, 21.175], [7.598, 7.082, 13.095], [2.179, 7.264, 19.074], [7.346, 2.361, 16.902], [3.926, 3.189, 20.692], [0.564, 6.658, 14.88], [5.715, 2.331, 18.943], [2.181, 5.588, 22.712], [3.927, 0.662, 20.89], [9.178, 7.033, 21.193], [2.177, 3.147, 22.646], [9.324, 5.694, 15.477], [2.424, 5.998, 17.421], [9.178, 10.844, 22.709], [10.928, 5.917, 20.9], [7.377, 8.871, 18.574], [10.927, 9.697, 22.288], [2.039, 0.64, 17.102], [5.582, 6.365, 15.139], [5.678, 3.146, 22.647], [10.92, 3.193, 20.694], [8.948, 6.12, 17.369], [5.678, 5.587, 22.711], [10.856, 8.643, 18.605], [10.919, 8.444, 20.706], [9.175, 8.401, 22.668], [7.725, 9.616, 13.376], [7.426, 3.191, 20.693], [5.681, 7.381, 19.016], [9.177, 1.781, 21.178], [7.63, 3.309, 18.543], [5.68, 7.029, 21.189], [7.429, 4.44, 22.281], [9.141, 9.645, 19.072], [7.57, 10.251, 17.028], [2.127, 5.465, 15.515], [5.916, 0.996, 17.026], [3.928, 9.696, 22.284], [7.43, 5.916, 20.898], [2.179, 10.843, 22.706], [10.934, 3.074, 18.511], [5.676, 10.843, 22.707], [2.175, 8.401, 22.66], [9.179, 5.589, 22.713], [5.674, 6.352, 17.111], [3.789, 3.161, 18.551], [7.428, 9.695, 22.287], [1.99, 4.387, 18.504], [2.178, 7.03, 21.189], [7.428, 0.663, 20.893], [3.925, 8.441, 20.704], [9.233, 7.191, 19.06], [9.263, 10.075, 15.475], [0.459, 5.522, 13.254], [6.98, 3.593, 10.953], [9.554, 8.376, 11.681], [5.645, 8.146, 13.656], [0.8, 2.07, 13.996], [0.233, 10.441, 11.523], [2.014, 8.101, 14.661], [6.723, 1.626, 12.803], [7.463, 7.541, 17.016], [1.676, 10.801, 15.013], [9.148, 0.548, 17.968], [7.438, 5.111, 14.276], [3.991, 5.198, 13.946], [3.883, 7.37, 17.107]]}, "run_times": ["melt and quench of 2 cells with the learned potential PET-MAD, 64 runs (159 atoms): 1,928 to 5,851 s each on 4 vCPUs (AMD EPYC, Intel Xeon).", "r²SCAN relaxation, 124 runs (159 atoms): 124 to 1,254 s each on 16 vCPUs (AMD EPYC, Intel Xeon).", "HSE06 single point, 4 runs (159 atoms): 362 to 1,818 s each on 16 vCPUs (AMD EPYC, Intel Xeon)."]}